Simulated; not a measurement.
{"formula": "Ag2GaSe3", "space_group": "Cc", "property": "relaxed structure and formation energy", "method": {"name": "r²SCAN+rVV10", "program": "dft", "known_error": "On compounds with a large volume per atom in our tests, it missed measured formation enthalpies by 0.06 eV per atom and volumes by 1.7% on average. Its competing phases and elements may have used one too. Put on one zero, their energies agreed within 0.13 meV per atom in nine of ten, but about one magnetic run in fifty ended in another state."}, "notes": ["A learned potential took the relaxation's first steps, and DFT finished it. No distortion of lower symmetry was looked for, except any that an order of spins or orbitals brings, so the crystal may be unstable against one.", "The hull is built from a list of measured and predicted phases of these elements, in the same method. Most of those were relaxed by a learned potential and then loosely by DFT, which in a few left the potential's cell as it was.", "In our tests the cohesive energies of 22 transition metals missed by 0.4 eV per atom on average, and a compound carries its elements' errors in proportion.", "The states at the Fermi level are averaged over about 0.1 eV.", "A label such as Ag1 counts that element's sites, in the structure's order.", "The formation energy is relative to fcc Ag, α-Ga and trigonal Se.", "Our list of phases has no other structure of this formula, so none was compared."], "values": {"formation_energy_eV_per_atom": -0.309, "energy_above_hull_meV_per_atom": 70, "cohesive_energy_eV_per_atom": 3.22, "band_gap_eV": 0.0, "states_at_fermi_level_per_eV_per_atom": 0.57, "unenhanced_sommerfeld_coefficient_mJ_per_K2_per_mol_of_atoms": 1.35, "density_g_per_cm3": 5.83, "volume_Å3_per_atom": 24.79, "magnetic_order": "none", "dimensions_of_bonding": 3, "is_polar": true, "nearest_neighbours_Å": {"Ga–Se": 2.38, "Ag–Se": 2.56}, "neighbours": {"Ag1": "4 Se (2 at 2.56, 1 at 2.57 and 1 at 2.65 Å) [AgSe₄ tetrahedron, angles 104 to 117°]", "Ag2": "4 Se at 2.57 to 2.62 Å [AgSe₄ tetrahedron, angles 106 to 113°]", "Ga": "4 Se (1 at 2.38, 1 at 2.39 and 2 at 2.44 Å) [GaSe₄ tetrahedron, angles 106 to 112°]", "Se1": "1 Ga at 2.38 Å and 3 Ag (1 at 2.56, 1 at 2.57 and 1 at 2.58 Å)", "Se2": "1 Ga at 2.39 Å and 3 Ag (1 at 2.56, 1 at 2.57 and 1 at 2.59 Å)", "Se3": "2 Ga at 2.44 Å and 2 Ag at 2.62 and 2.65 Å"}, "lowest_mixture_of_other_formulas": [{"formula": "AgGaSe2", "space_group": "I-42d", "share_of_atoms": 0.611, "formation_energy_eV_per_atom": -0.515, "structure_is_from": "the Materials Project"}, {"formula": "Ag9GaSe6", "space_group": "P2_13", "share_of_atoms": 0.222, "formation_energy_eV_per_atom": -0.222, "structure_is_from": "the Materials Project"}, {"formula": "AgSe2", "space_group": "Pa-3", "share_of_atoms": 0.167, "formation_energy_eV_per_atom": -0.088, "structure_is_by_analogy": true}], "energy_above_that_mixture_meV_per_atom": 70}, "structure": {"cell": {"a": 7.084, "b": 12.651, "c": 6.962, "beta": 107.54}, "sites": [["Ag", "4a", -0.0056, 0.0886, -0.0032], ["Ag", "4a", 0, 0.2545, 0.5], ["Ga", "4a", 0.0125, 0.4206, 0.0111], ["Se", "4a", 0.3653, 0.4171, 0.1116], ["Se", "4a", 0.3824, 0.2365, 0.6136], ["Se", "4a", 0.3848, 0.0741, 0.1435]], "relaxed_in": "r²SCAN+rVV10", "before_relaxation": {"source": "a calculated one from the Open Quantum Materials Database", "space_group": "Cc", "cell": {"a": 7.292, "b": 12.725, "c": 7.148, "beta": 108.87}, "sites": [["Ag", "4a", 0, 0.0837, 0], ["Ag", "4a", 0.0056, 0.2537, 0.5005], ["Ga", "4a", 0.0131, 0.4185, 0.0103], ["Se", "4a", 0.3657, 0.4148, 0.1163], ["Se", "4a", 0.3854, 0.2404, 0.615], ["Se", "4a", 0.387, 0.0743, 0.1413]]}}, "notes_on_the_results": {"notes": ["Through its 4 Se, each Ag shares corners with 7 Ag (Ag–Se–Ag 102 to 115°) and 5 Ga. Through its 4 Se, Ga shares corners with 10 Ag and 2 Ga (Ga–Se–Ga 111°).", "The relaxed crystal is itself among the listed phases, one from OQMD.", "No lower state came from starting with parallel or opposed spins."]}, "run_times": {"relaxation_and_ground_state": ["The learned potential PET-MAD, first guess at the structure, which DFT may not use (12 atoms): 15 s on 4 vCPUs (Intel Xeon).", "r²SCAN+rVV10 single point (12 atoms, 36 k-points, spin-polarised): 41 s on 4 vCPUs (AMD EPYC).", "r²SCAN+rVV10 single point, 11 runs: from 10 s (12 atoms, 5×5×5 k-mesh, light settings) to 46 s (24 atoms, 60 k-points, spin-polarised, light settings) on 16 vCPUs (AMD EPYC), summing to 4.8 min.", "r²SCAN+rVV10 relaxation (12 atoms, 135 k-points, 5 steps): 34 s on 16 vCPUs (AMD EPYC).", "r²SCAN+rVV10 single point with band energies (12 atoms, 180 k-points, bands at 222 k-points): 42 s on 16 vCPUs (AMD EPYC).", "Together these used 1.7 vCPU-hours."]}}